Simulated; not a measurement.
{"material": "amorphous Hf₅₆Ta₂₇Al₁₇ oxide", "family": "amorphous high-κ oxides", "design": {"base": "Hf", "second": "Ta", "second_percent": 27, "third": "Al", "third_percent": 17, "fourth": null, "fourth_percent": 0, "nitrogen": 0}, "nominal_atomic_percent": {"Al": 5.57, "Hf": 18.36, "O": 67.21, "Ta": 8.85}, "method": "One cell of this glass, which learned potentials quenched from the melt and DFT then relaxed. One cell's values scatter about the glass's. Springs kept the hot anions from pairing. So fast a quench leaves more disorder than a real glass has, and the composition may really crystallise or unmix. VASP then calculated the cells in r²SCAN+rVV10 at one k-point, without spin. A cell counts as relaxed if no force is over 0.15 eV/Å. A learned potential proposes how the ions follow a strain or a field, and directions in which it slides are pinned. That can leave one cell's modulus a fifth too high. The moduli are Voigt's averages, an upper bound. Neighbours are counted within 1.32 times the cation's usual distance to its three nearest anions, and their means are over the cations. The mean bond length averages each kind of bond's median. The formation energy is from the elements' crystals and molecules, whose runs had their own cutoff and k-meshes, with no correction. The electrons' responses are plain r²SCAN's. The spectrum is of independent electrons on a finer mesh, with the empty bands raised by HSE06's shift. Tauc's line is fitted where α is 30,000 to 200,000 per cm, and no gap is given where it ends well below the cells' lowest transitions. The index is at 633 nm, from ε∞ in a finite field, with that spectrum's dispersion.", "check_against_measurements": {"summary": "Against measurements on dense films and bulk glasses of oxides and oxynitrides, this method's mean error, and its root-mean-square error in a change, were: density 1% low and 5% (45 cases); Young's modulus 18% low and 21% (29 cases); index 1% high and 3% (34 cases); dielectric constant κ 3% low and 37% (76 cases); Tauc gap 13% low and 23% (31 cases, and 1 with no value). Over amorphous materials of all sorts, they were 1% high and 2% for 50 bond lengths, and 1% high and 13% for 53 coordination numbers. No formation energy or thermal conductivity was compared.", "properties": {"density": {"bar": "met", "least_change_taken_as_resolved": "12%"}, "Young's modulus": {"bar": "missed, with an error in a change of 21% (23% among films), against a bar of 11% and 64% for predicting no change", "least_change_taken_as_resolved": "26%"}, "refractive index": {"bar": "missed, with an error in a change of 4.1% among films, against a bar of 3.5% and 19% for predicting no change", "least_change_taken_as_resolved": "7%"}, "dielectric constant κ": {"bar": "missed, with an error in a change of 37% (45% among films), against a bar of 15% and 90% for predicting no change", "least_change_taken_as_resolved": "57%"}, "Tauc gap": {"bar": "missed, with an error in a change of 23%, against a bar of 9% and 39% for predicting no change", "least_change_taken_as_resolved": "26%"}, "mean bond length": {"bar": "missed, with an error in a change of 2.7% among films, against a bar of 2% and 22% for predicting no change", "least_change_taken_as_resolved": "4%"}, "mean coordination number": {"bar": "missed, with an error in a change of 13% (15% among films), against a bar of 10% and 69% for predicting no change", "least_change_taken_as_resolved": "17%"}}}, "atoms_in_the_cell": {"Al": 6, "Hf": 18, "O": 65, "Ta": 8}, "density_g_per_cm3": 8.669, "youngs_modulus_gpa": 130.158, "mean_coordination": 6.188, "mean_bond_length_angstrom": 2.042, "formation_energy_ev_per_atom": -3.445, "bulk_modulus_gpa": 117.293, "shear_modulus_gpa": 49.488, "failures": [], "structure_from_the_learned_potential": {"cubic_cell_side_angstrom": 10.492, "positions_angstrom": {"Al": [[4.273, 4.089, 10.163], [2.044, 8.581, 6.224], [6.725, 2.903, 4.369], [1.131, 9.236, 3.688], [10.456, 9.701, 8.625], [2.054, 1.645, 9.865]], "Hf": [[1.425, 4.632, 9.071], [9.516, 1.611, 4.624], [4.964, 2.288, 7.026], [8.04, 3.154, 1.652], [1.132, 3.804, 1.601], [4.948, 0.396, 4.291], [4.609, 9.362, 7.73], [4.467, 7.185, 10.354], [9.235, 2.101, 9.412], [7.8, 0.13, 7.203], [7.287, 9.012, 0.091], [3.555, 1.757, 1.871], [6.072, 5.854, 2.282], [4.139, 5.768, 7.081], [1.902, 1.157, 6.596], [8.47, 9.293, 3.576], [10.488, 10.452, 1.115], [3.736, 3.7, 4.629]], "O": [[1.632, 5.42, 0.614], [7.409, 2.438, 10.279], [3.177, 7.174, 1.62], [5.611, 3.723, 5.54], [2.786, 8.172, 9.873], [8.18, 7.429, 9.671], [7.903, 1.892, 3.292], [0.099, 8.863, 10.168], [7.98, 6.679, 2.902], [10.131, 8.036, 4.115], [5.088, 2.821, 0.911], [5.849, 6.065, 8.797], [1.252, 9.064, 1.918], [0.677, 6.497, 9.207], [0.691, 2.235, 5.392], [0.385, 0.741, 9.607], [9.386, 1.723, 1.075], [9.328, 9.021, 7.325], [1.566, 10.052, 5.215], [8.448, 10.397, 9.249], [10.217, 0.109, 3.286], [2.34, 7.982, 4.361], [7.586, 5.007, 0.539], [4.918, 5.37, 0.665], [6.238, 0.156, 0.742], [3.771, 0.642, 7.542], [10.268, 6.928, 1.567], [3.418, 7.765, 7.203], [3.563, 1.707, 5.401], [5.446, 8.773, 9.425], [8.665, 10.477, 5.296], [6.932, 4.19, 3.054], [6.448, 9.09, 6.931], [6.479, 9.608, 3.809], [9.551, 5.65, 5.147], [5.143, 7.223, 3.632], [1.356, 5.536, 3.177], [8.628, 9.414, 1.573], [5.759, 6.51, 6.192], [3.532, 3.83, 6.798], [3.721, 0.956, 10.286], [9.13, 1.694, 7.412], [8.318, 4.035, 8.402], [1.552, 1.486, 1.197], [5.09, 3.156, 8.876], [2.666, 3.326, 0.016], [4.299, 4.991, 3.107], [0.389, 4.387, 7.284], [1.443, 9.819, 7.609], [3.405, 5.423, 9.037], [8.382, 3.243, 5.349], [4.463, 9.306, 5.519], [6.348, 1.315, 5.746], [6.107, 7.605, 1.066], [3.234, 5.675, 5.252], [0.796, 7.368, 6.486], [6.146, 0.892, 8.297], [9.717, 4.215, 2.412], [2.474, 3.084, 2.987], [8.586, 6.192, 7.363], [1.788, 2.349, 8.258], [0.034, 3.546, 10.15], [5.085, 2.277, 3.476], [3.687, 0.087, 2.829], [7.881, 7.948, 5.122]], "Ta": [[9.737, 6.123, 3.099], [9.186, 4.384, 6.672], [3.007, 6.491, 3.396], [5.942, 8.033, 5.159], [9.504, 7.458, 6.199], [5.658, 1.49, 10.107], [7.599, 5.737, 9.281], [1.295, 7.425, 0.29]]}}, "structure_relaxed_by_dft": {"cubic_cell_side_angstrom": 10.394, "positions_angstrom": {"Al": [[4.493, 3.998, 10.063], [2.317, 8.585, 6.083], [6.527, 2.916, 4.351], [0.994, 9.239, 3.714], [0.202, 9.394, 8.536], [2.469, 1.534, 9.391]], "Hf": [[1.668, 4.511, 8.784], [9.24, 1.546, 4.682], [4.757, 2.364, 7.013], [8.087, 3.162, 1.681], [0.998, 3.376, 1.29], [4.749, 0.366, 4.396], [4.062, 9.488, 8.173], [4.557, 7.034, 10.198], [9.436, 2.214, 8.927], [7.472, 0.077, 7.089], [7.16, 8.911, 0.141], [3.714, 1.489, 1.636], [6.027, 5.888, 2.395], [4.232, 5.572, 6.952], [1.699, 1.228, 6.42], [8.206, 9.085, 3.516], [0.031, 10.336, 1.122], [3.472, 3.617, 4.326]], "O": [[1.667, 5.177, 0.617], [7.734, 2.332, 10.21], [3.139, 7.065, 1.521], [5.223, 3.76, 5.518], [2.963, 8.167, 9.637], [8.241, 7.448, 9.665], [7.753, 1.873, 3.277], [0.344, 8.676, 10.103], [7.947, 6.885, 2.898], [9.995, 8.033, 4.109], [5.232, 2.665, 0.788], [6.006, 6.052, 8.776], [1.275, 9.05, 1.992], [0.993, 6.401, 8.975], [0.584, 2.351, 5.188], [10.056, 0.421, 9.489], [9.789, 2.01, 1.4], [9.266, 9.022, 7.386], [1.265, 10.011, 5.307], [7.566, 0.021, 9.158], [10.01, 0.109, 3.3], [2.407, 8.115, 4.31], [7.709, 4.956, 0.554], [5.066, 5.259, 0.73], [6.115, 0.195, 0.954], [3.302, 1.136, 7.792], [10.254, 6.864, 1.42], [3.717, 7.557, 6.975], [3.359, 1.789, 5.365], [5.44, 8.671, 9.363], [8.418, 10.222, 5.235], [6.89, 4.211, 3.07], [6.119, 8.97, 6.987], [6.219, 9.411, 4.005], [9.476, 5.73, 5.051], [4.971, 7.163, 3.796], [1.296, 5.784, 3.349], [8.547, 9.417, 1.53], [5.967, 6.167, 6.127], [3.164, 3.793, 7.204], [3.961, 0.654, 10.045], [8.961, 1.575, 7.052], [8.237, 4.017, 8.189], [1.727, 1.27, 0.688], [5.399, 3.171, 8.747], [2.858, 3.183, 10.039], [4.186, 4.96, 3.012], [0.387, 4.276, 7.14], [1.79, 9.625, 7.703], [3.621, 5.453, 9.02], [8.141, 3.312, 5.287], [3.94, 9.643, 5.898], [6.202, 1.403, 5.681], [6.023, 7.568, 1.181], [3.136, 5.496, 5.214], [0.918, 7.48, 6.415], [5.652, 0.763, 8.026], [9.723, 4.275, 2.398], [2.467, 2.86, 2.644], [8.714, 6.242, 7.346], [1.113, 2.046, 8.267], [0.054, 3.691, 9.846], [4.961, 2.237, 3.447], [3.618, 10.393, 2.851], [7.709, 7.82, 5.234]], "Ta": [[9.734, 6.117, 3.005], [9.102, 4.462, 6.485], [3.018, 6.554, 3.396], [5.811, 7.887, 5.46], [9.522, 7.541, 6.124], [6.055, 1.355, 9.897], [7.747, 5.721, 9.218], [1.451, 7.177, 0.255]]}}, "run_times": ["melt and quench on the learned potential PET-MAD-S 1.6 (with VASP's single points, to correct its pressure), 6 runs (97 to 98 atoms): 3,229 to 3,578 s each on 4 vCPUs (Intel Xeon).", "r²SCAN+rVV10 relaxation in VASP, 6 runs (97 to 98 atoms): 219 to 1,880 s each on 16 vCPUs (AMD EPYC, Intel Xeon).", "r²SCAN response to a field in VASP, 4 runs (97 to 98 atoms): 876 to 1,807 s each on 16 vCPUs (AMD EPYC, Intel Xeon).", "r²SCAN+rVV10 force constants in VASP, 4 runs (97 to 98 atoms): 476 to 848 s each on 16 vCPUs (AMD EPYC, Intel Xeon).", "r²SCAN+rVV10 elastic constants in VASP, 6 runs (97 to 98 atoms): 1,050 to 1,612 s each on 16 vCPUs (AMD EPYC).", "HSE06 levels in VASP, 4 runs (97 to 98 atoms): 165 to 293 s each on 16 vCPUs (AMD EPYC, Intel Xeon).", "r²SCAN optical spectrum in VASP, 4 runs (97 to 98 atoms): 483 to 753 s each on 16 vCPUs (AMD EPYC)."]}